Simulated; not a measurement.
{"molecule": "W(iPr)F5", "what": "How pentafluoro(isopropyl)tungsten ionises, takes up an electron and breaks into ions, in the gas", "formula": "C3H7F5W", "ligands": {"iPr": "isopropyl"}, "about": "Each species is calculated as one molecule in vacuum, in its lowest form found. Molecules are chosen to fill series, and some have never been made.", "series": ["The ions of WF5X, in the gas", "Ions by the loss of X from WF5X, in the gas", "Ions by the loss of F from WF5X, in the gas"], "method": {"program": "PySCF 2.15.1, with density fitting. Our own code converges most of its orbitals, by direct minimisation, moves the atoms, and does some of its sums in a faster order.", "structures": "Relaxed in ωB97X-D3(BJ) and def2-TZVP (def2-SVP on C and H past 12 atoms), with core potentials beyond Kr, and with diffuse s and p functions for an anion. Differences of its forces gave the harmonic vibrations. Hirshfeld's charges and spins rest on spherical, spin-restricted Hartree–Fock atoms in their ground configurations, with fractional fillings.", "search": "A neutral's shapes, conformers and spins were searched with the learned potential OrbMol-v2, and then with DFT. Each ion was relaxed in its likely spins, first in def2-SVP, from the neutral's structure, from forms that the potential proposed and, with up to 8 atoms, from stretched and bent ones. It's the lowest form that any start reached, even if its bonds changed. Other isomers weren't searched for, and may lie lower.", "energies": "Differences of single points on those structures, with all electrons and scalar relativity (X2C), in x2c-TZVPPall with diffuse s, p and d functions (on H, x2c-TZVPall with a diffuse s). Each electronic state is the lowest found in ωB97X-D3(BJ), and the other methods start from it. Open shells are unrestricted, and so is a singlet where that was found to lower it. The main method is ωB97M-V, whose VV10 term is added after convergence, and B2GP-PLYP is a double hybrid. Each species has the spin that is lowest in ωB97M-V, unless all three other functionals put another lower. PBE0, and r²SCAN more so, tend to spread a hole or an extra electron too widely, which makes such ions too stable. An anion counts only if it holds its electron, in ωB97M-V and at its own structure, since the energy of one that doesn't depends on the basis.", "shared_terms": "Every method's value includes the same spin–orbit shift, from two-component X2C with Boettger's screening, in a split-valence basis, with 30% exact and 70% non-collinear Slater exchange, whose spin part is scaled where a transition metal's spin would otherwise change. In tests that scaling itself lowered a state by up to 0.14 eV (2% of an ionisation energy), and which states had it isn't recorded. The shift can also miss much of a degenerate level's lowering, which matters most in small radicals of heavy metals. Adiabatic values and thresholds are for 0 K, with the same unscaled zero-point energies. Vertical ones have none. An affinity is positive where the anion lies below the neutral.", "neutrals_whose_search_was_refined_in_PBE0-D3(BJ)_in_dft": ["W(iPr)F5", "WF5", "iPr"]}, "checks_against_measurements": ["On 24 measured vertical ionisation energies of transition metals' compounds (d⁰ and d¹⁰ halides and oxides, metallocenes and two carbonyls), ωB97M-V is off by a mean of 0.22 eV (2.3%), which passes the limit of 5% that was set beforehand, as do its trends. It had no case like this one, so this counts as unchecked.", "On 23 measured adiabatic ionisation energies of transition metals' compounds (small oxides, carbonyls, Cp compounds and three monofluorides), ωB97M-V is off by a mean of 0.22 eV (2.9%), which passes the limit of 5% that was set beforehand, as do its trends. It had no case like this one, so this counts as unchecked.", "On 36 measured adiabatic electron affinities of transition metals' compounds (mostly oxides and carbonyls, with only two halides), ωB97M-V is off by a mean of 0.20 eV (9.8%), which passes the limit of 12% that was set beforehand, as do its trends. It had no case like this one, so this counts as unchecked.", "On 14 measured vertical detachment energies (two thirds of them of metal halides' closed-shell anions), ωB97M-V is off by a mean of 0.13 eV (2.7%), but that is too few to judge. It gave no value for 1 more. Its mean signed error is -2.0%, and its largest is 0.22 eV. Its differences between related molecules are 17% off, and 5 of the 5 that are clearly not zero have the right sign. The other methods' mean errors are PBE0-D3(BJ) 11.1% on 14, r²SCAN-D4 15.0% on 14, B2GP-PLYP-D3(BJ) 5.4% on 14, CCSD(T) 1.2% on 14.", "On 16 measured thresholds of dissociative ionisation (of halomethanes, three hydrides and three carbonyls), ωB97M-V is off by a mean of 0.25 eV (2.1%), which passes the limit of 3% that was set beforehand, as do its trends. It had no case like this one, so this counts as unchecked.", "Vertical affinities and the other thresholds have no check of their own."], "check_of_the_search": "120 of these molecules, of up to 25 atoms, were drawn at random and calculated again from other starts, with twice the search. Of 63 main-group ones, 59 kept their ionisation energies and adiabatic affinity within 0.05 eV (about 0.5% of an ionisation energy), and in 1 a value changed by over 0.2 eV or only one search found the ion. Of 57 with a transition metal, 54 kept their ionisation energies and adiabatic affinity within 0.05 eV (about 0.5% of an ionisation energy), and in none a value changed by over 0.2 eV or only one search found the ion.", "check_in_a_second_code": "Psi4 1.11 repeated ωB97M-V's single points for 56 small molecules drawn at random, from its own first guess and with no search for the electronic state. Of 99 adiabatic ionisation energies and affinities, 88 agree within 0.02 eV (about 0.2% of an ionisation energy, or 1% of an affinity), and 9 differ by over 0.1 eV. In 8 of those Psi4's total energies are the higher, as they would be if it stopped in a higher state. The median difference is 0.3 meV. ", "ionisation": {"vertical_ionisation_energy": {"eV": {"ωB97M-V": 10.65, "PBE0-D3(BJ)": 10.46, "r²SCAN-D4": 10.2, "B2GP-PLYP-D3(BJ)": 10.61}, "agreement": "They agree on its sign, and span 0.45 eV (4% of ωB97M-V's).", "of_which_eV": {"spin–orbit": 0.01}}, "adiabatic_ionisation_energy": {"the_ion_is": "loosely held pieces", "eV": {"ωB97M-V": 8.56, "PBE0-D3(BJ)": 8.73, "r²SCAN-D4": 8.94, "B2GP-PLYP-D3(BJ)": 8.79}, "agreement": "They agree on its sign, and span 0.38 eV (4% of ωB97M-V's).", "of_which_eV": {"zero-point": -0.01, "spin–orbit": -0.05}}, "the_ion's_relaxation_from_the_neutral's_structure_in_ωB97M-V_eV": -2.01, "the_orbital_that_is_emptied_in_ωB97M-V": {"percent_on": {"C 2p": 45, "W 5d": 20, "H 1s": 15, "F 2p": 14}, "rms_radius_Å": 1.9, "without_that_electron_it_is_a": "doublet"}, "notes": ["W(iPr)F5⁺ has 1 stretched or broken W–C bond (3.47 Å). Without the long bond, its pieces are WF5 (Hirshfeld charge +0.51) and C3H7 (Hirshfeld charge +0.50). DFT tends to favour such a sharing of the charge falsely.", "A spectrum is unlikely to show the adiabatic value, since that form is so unlike the neutral, and a barrier may lie between them."]}, "attachment": {"vertical_electron_affinity": {"eV": {"ωB97M-V": 2.23, "PBE0-D3(BJ)": 2.04, "r²SCAN-D4": 1.75, "B2GP-PLYP-D3(BJ)": 2.04}, "agreement": "They agree on its sign, and span 0.48 eV (22% of ωB97M-V's).", "of_which_eV": {"spin–orbit": 0.03}}, "adiabatic_electron_affinity": {"eV": {"ωB97M-V": 2.86, "PBE0-D3(BJ)": 2.61, "r²SCAN-D4": 2.35, "B2GP-PLYP-D3(BJ)": 2.68}, "agreement": "They agree on its sign, and span 0.51 eV (18% of ωB97M-V's).", "of_which_eV": {"zero-point": 0.09, "spin–orbit": 0.05}}, "anion's_vertical_detachment_energy": {"eV": {"ωB97M-V": 3.46, "PBE0-D3(BJ)": 3.22, "r²SCAN-D4": 2.86, "B2GP-PLYP-D3(BJ)": 3.21}, "agreement": "They agree on its sign, and span 0.60 eV (17% of ωB97M-V's).", "of_which_eV": {"spin–orbit": 0.07}}, "the_ion's_relaxation_from_the_neutral's_structure_in_ωB97M-V_eV": -0.53, "the_extra_electron's_orbital_in_the_relaxed_anion_in_ωB97M-V": {"percent_on": {"W 5d": 71, "F 2p": 21, "beyond the free atoms' filled and partly filled shells": 5}, "rms_radius_Å": 1.4, "without_that_electron_it_is_a": "singlet"}}, "breaking": {"a_threshold_is": "The least energy that an electron has to bring, for two parts at rest in their lowest forms. An ion can appear later than that, since no barrier or rate of breaking is calculated, and attachment happens only at the molecule's resonances, which aren't calculated either. A negative threshold means that the step gives out energy. To break a bond into neutrals or an ion pair, an electron usually has to excite the molecule first, which can take several eV more than the energy given. Only the breaks that are listed were calculated, and another, such as one within a ligand or the loss of H2 or HX, may need less.", "breaks": [{"parts": [{"species": "WF5", "name": "tungsten pentafluoride", "spins": {"WF5": "doublet", "WF5⁺": "singlet", "WF5⁻": "triplet"}, "in_ωB97M-V_eV": {"adiabatic ionisation energy": 9.18, "adiabatic electron affinity": 2.35}}, {"species": "iPr", "name": "isopropyl radical", "spins": {"iPr": "doublet", "iPr⁺": "singlet", "iPr⁻": "singlet"}, "in_ωB97M-V_eV": {"adiabatic ionisation energy": 7.24, "adiabatic electron affinity": -0.29}}], "thresholds": [{"bond dissociation energy at 0 K": "W(iPr)F5 → WF5 + iPr", "eV": {"ωB97M-V": 1.77, "PBE0-D3(BJ)": 1.81, "r²SCAN-D4": 1.98, "B2GP-PLYP-D3(BJ)": 1.94}, "agreement": "They agree on its sign, and span 0.21 eV (12% of ωB97M-V's).", "of_which_eV": {"zero-point": -0.2, "spin–orbit": -0.09}}, {"dissociative ionisation": "e⁻ + W(iPr)F5 → WF5⁺ + iPr + 2 e⁻", "eV": {"ωB97M-V": 10.95, "PBE0-D3(BJ)": 10.82, "r²SCAN-D4": 10.68, "B2GP-PLYP-D3(BJ)": 10.94}, "agreement": "They agree on its sign, and span 0.27 eV (2% of ωB97M-V's).", "of_which_eV": {"zero-point": -0.14, "spin–orbit": -0.02}, "dissociation_energy_of_W(iPr)F5⁺_into_these_in_ωB97M-V_eV": 2.39}, {"dissociative ionisation": "e⁻ + W(iPr)F5 → WF5 + iPr⁺ + 2 e⁻", "eV": {"ωB97M-V": 9.01, "PBE0-D3(BJ)": 9.18, "r²SCAN-D4": 9.4, "B2GP-PLYP-D3(BJ)": 9.28}, "agreement": "They agree on its sign, and span 0.39 eV (4% of ωB97M-V's).", "of_which_eV": {"zero-point": -0.19, "spin–orbit": -0.09}, "dissociation_energy_of_W(iPr)F5⁺_into_these_in_ωB97M-V_eV": 0.45}, {"dissociative attachment": "e⁻ + W(iPr)F5 → WF5⁻ + iPr", "eV": {"ωB97M-V": -0.57, "PBE0-D3(BJ)": -0.43, "r²SCAN-D4": -0.15, "B2GP-PLYP-D3(BJ)": -0.33}, "agreement": "They agree on its sign, and span 0.42 eV (74% of ωB97M-V's).", "of_which_eV": {"zero-point": -0.23, "spin–orbit": -0.04}, "dissociation_energy_of_W(iPr)F5⁻_into_these_in_ωB97M-V_eV": 2.28}, {"dissociative attachment": "e⁻ + W(iPr)F5 → WF5 + iPr⁻", "eV": {"ωB97M-V": 2.07, "PBE0-D3(BJ)": 2.22, "r²SCAN-D4": 2.4, "B2GP-PLYP-D3(BJ)": 2.29}, "agreement": "They agree on its sign, and span 0.33 eV (16% of ωB97M-V's).", "of_which_eV": {"zero-point": -0.25, "spin–orbit": -0.09}, "dissociation_energy_of_W(iPr)F5⁻_into_these_in_ωB97M-V_eV": 4.92}, {"ion pair": "e⁻ + W(iPr)F5 → WF5⁻ + iPr⁺ + e⁻", "eV": {"ωB97M-V": 6.67, "PBE0-D3(BJ)": 6.94, "r²SCAN-D4": 7.27, "B2GP-PLYP-D3(BJ)": 7.0}, "agreement": "They agree on its sign, and span 0.60 eV (9% of ωB97M-V's).", "of_which_eV": {"zero-point": -0.22, "spin–orbit": -0.04}}]}, {"parts": [{"species": "W(iPr)F4", "name": "tetrafluoro(isopropyl)tungsten", "spins": {"W(iPr)F4": "doublet", "W(iPr)F4⁺": "singlet", "W(iPr)F4⁻": "triplet"}, "in_ωB97M-V_eV": {"adiabatic ionisation energy": 8.11, "adiabatic electron affinity": 1.96}}, {"species": "F", "name": "fluorine atom", "spins": {"F": "doublet", "F⁺": "triplet", "F⁻": "singlet"}, "in_ωB97M-V_eV": {"adiabatic ionisation energy": 17.43, "adiabatic electron affinity": 3.34}}], "thresholds": [{"bond dissociation energy at 0 K": "W(iPr)F5 → W(iPr)F4 + F", "eV": {"ωB97M-V": 4.21, "PBE0-D3(BJ)": 4.23, "r²SCAN-D4": 4.65, "B2GP-PLYP-D3(BJ)": 4.3}, "agreement": "They agree on its sign, and span 0.44 eV (10% of ωB97M-V's).", "of_which_eV": {"zero-point": -0.1, "spin–orbit": -0.04}}, {"dissociative ionisation": "e⁻ + W(iPr)F5 → W(iPr)F4⁺ + F + 2 e⁻", "eV": {"ωB97M-V": 12.31, "PBE0-D3(BJ)": 12.15, "r²SCAN-D4": 12.33, "B2GP-PLYP-D3(BJ)": 12.26}, "agreement": "They agree on its sign, and span 0.18 eV (1% of ωB97M-V's).", "of_which_eV": {"zero-point": -0.08, "spin–orbit": -0.03}, "dissociation_energy_of_W(iPr)F5⁺_into_these_in_ωB97M-V_eV": 3.75}, {"dissociative ionisation": "e⁻ + W(iPr)F5 → W(iPr)F4 + F⁺ + 2 e⁻", "eV": {"ωB97M-V": 21.64, "PBE0-D3(BJ)": 21.66, "r²SCAN-D4": 22.17, "B2GP-PLYP-D3(BJ)": 21.67}, "agreement": "They agree on its sign, and span 0.53 eV (2% of ωB97M-V's).", "of_which_eV": {"zero-point": -0.1, "spin–orbit": -0.04}, "dissociation_energy_of_W(iPr)F5⁺_into_these_in_ωB97M-V_eV": 13.07}, {"dissociative attachment": "e⁻ + W(iPr)F5 → W(iPr)F4⁻ + F", "eV": {"ωB97M-V": 2.24, "PBE0-D3(BJ)": 2.42, "r²SCAN-D4": 2.97, "B2GP-PLYP-D3(BJ)": 2.44}, "agreement": "They agree on its sign, and span 0.73 eV (33% of ωB97M-V's).", "of_which_eV": {"zero-point": -0.16, "spin–orbit": -0.03}, "dissociation_energy_of_W(iPr)F5⁻_into_these_in_ωB97M-V_eV": 5.1}, {"dissociative attachment": "e⁻ + W(iPr)F5 → W(iPr)F4 + F⁻", "eV": {"ωB97M-V": 0.87, "PBE0-D3(BJ)": 1.01, "r²SCAN-D4": 1.36, "B2GP-PLYP-D3(BJ)": 0.94}, "agreement": "They agree on its sign, and span 0.49 eV (56% of ωB97M-V's).", "of_which_eV": {"zero-point": -0.1, "spin–orbit": -0.04}, "dissociation_energy_of_W(iPr)F5⁻_into_these_in_ωB97M-V_eV": 3.73}, {"ion pair": "e⁻ + W(iPr)F5 → W(iPr)F4⁺ + F⁻ + e⁻", "eV": {"ωB97M-V": 8.98, "PBE0-D3(BJ)": 8.93, "r²SCAN-D4": 9.04, "B2GP-PLYP-D3(BJ)": 8.9}, "agreement": "They agree on its sign, and span 0.14 eV (2% of ωB97M-V's).", "of_which_eV": {"zero-point": -0.08, "spin–orbit": -0.02}}]}], "notes": ["In ωB97M-V the lowest dissociative ionisation here is e⁻ + W(iPr)F5 → WF5 + iPr⁺ + 2 e⁻, at 9.01 eV. It's the lowest in the other methods too.", "In ωB97M-V the lowest dissociative attachment here is e⁻ + W(iPr)F5 → WF5⁻ + iPr, at -0.57 eV. It's the lowest in the other methods too."]}, "structures": [{"species": "W(iPr)F5", "spin": "singlet", "in_ωB97X-D3(BJ)": {"parts": [{"part": "W", "count": 1, "Hirshfeld_charge_e": 0.91}, {"part": "iPr", "count": 1, "distances_Å": {"W–C": 2.118}, "Hirshfeld_charge_e": 0.02}, {"part": "F", "count": 4, "distances_Å": {"W–F": 1.863}, "Hirshfeld_charge_e": -0.19}, {"part": "F", "count": 1, "distances_Å": {"W–F": 1.85}, "Hirshfeld_charge_e": -0.18}], "angles_degrees": {"C–W–F": [79, 81, 89, 110, 146], "F–W–F": [80, 81, 83, 84, 97, 113, 116, 157, 162]}, "zero_point_energy_eV": 2.899, "atoms_Å": "W 0.000 0.000 0.000; C 1.147 -2.646 1.179; C 1.355 -1.626 0.073; C 1.308 -2.223 -1.342; H 0.199 -3.186 1.048; H 1.965 -3.385 1.166; H 1.145 -2.166 2.169; H 2.312 -1.098 0.222; H 1.482 -1.474 -2.131; H 2.107 -2.977 -1.433; H 0.348 -2.724 -1.538; F 0.814 0.372 1.634; F -1.177 -1.434 0.095; F -0.657 0.192 -1.723; F -1.388 0.885 0.864; F 1.343 1.061 -0.703"}}, {"species": "W(iPr)F5⁺", "spin": "doublet", "⟨S²⟩_in_ωB97M-V": 0.75, "starts_relaxed": {"by the learned potential": 22, "by DFT": 3}, "in_ωB97X-D3(BJ)": {"parts": [{"part": "W", "count": 1, "Hirshfeld_charge_e": 1.04, "Hirshfeld_spin": 0.78}, {"part": "iPr", "count": 1, "distances_Å": {"W–C": 3.475}, "Hirshfeld_charge_e": 0.5, "Hirshfeld_spin": 0.01}, {"part": "F", "count": 1, "distances_Å": {"W–F": 2.065}, "Hirshfeld_charge_e": -0.06, "Hirshfeld_spin": 0.03}, {"part": "F", "count": 2, "distances_Å": {"W–F": 1.829}, "Hirshfeld_charge_e": -0.13, "Hirshfeld_spin": 0.07}, {"part": "F", "count": 2, "distances_Å": {"W–F": 1.801}, "Hirshfeld_charge_e": -0.1, "Hirshfeld_spin": 0.02}], "angles_degrees": {"C–W–F": [17, 68, 88, 96, 165], "F–W–F": [85, 93, 94, 98, 111, 113, 134, 177]}, "zero_point_energy_eV": 2.886, "atoms_Å": "W 0.000 0.000 0.000; C 2.020 -2.247 2.559; C 2.663 -1.829 1.279; C 2.625 -2.752 0.106; H 1.021 -2.678 2.402; H 2.665 -3.033 2.989; H 1.983 -1.422 3.284; H 3.623 -1.312 1.409; H 2.996 -2.268 -0.808; H 3.315 -3.581 0.339; H 1.626 -3.185 -0.051; F 1.830 -0.518 0.805; F -0.512 -1.682 0.505; F -1.581 0.533 -0.747; F -0.117 1.146 1.384; F 0.872 0.019 -1.576"}}, {"species": "W(iPr)F5⁻", "spin": "doublet", "⟨S²⟩_in_ωB97M-V": 0.75, "starts_relaxed": {"by the learned potential": 22, "by DFT": 2}, "in_ωB97X-D3(BJ)": {"parts": [{"part": "W", "count": 1, "Hirshfeld_charge_e": 0.68, "Hirshfeld_spin": 0.8}, {"part": "iPr", "count": 1, "distances_Å": {"W–C": 2.177}, "Hirshfeld_charge_e": -0.34, "Hirshfeld_spin": 0.03}, {"part": "F", "count": 2, "distances_Å": {"W–F": 1.926}, "Hirshfeld_charge_e": -0.28, "Hirshfeld_spin": 0.07}, {"part": "F", "count": 1, "distances_Å": {"W–F": 1.88}, "Hirshfeld_charge_e": -0.22, "Hirshfeld_spin": 0.0}, {"part": "F", "count": 1, "distances_Å": {"W–F": 1.967}, "Hirshfeld_charge_e": -0.33, "Hirshfeld_spin": 0.05}, {"part": "F", "count": 1, "distances_Å": {"W–F": 1.869}, "Hirshfeld_charge_e": -0.23, "Hirshfeld_spin": 0.0}], "angles_degrees": {"C–W–F": [82, 91, 94, 166], "F–W–F": [83, 87, 89, 90, 93, 94, 100, 173, 176]}, "zero_point_energy_eV": 2.814, "atoms_Å": "W 0.000 0.000 0.000; C 1.430 -2.581 1.039; C 1.401 -1.656 -0.182; C 1.237 -2.467 -1.471; H 0.452 -3.078 1.165; H 2.194 -3.377 0.934; H 1.634 -2.026 1.967; H 2.371 -1.117 -0.232; H 1.302 -1.830 -2.366; H 2.003 -3.265 -1.555; H 0.248 -2.958 -1.490; F 0.200 0.022 1.915; F -1.251 -1.403 0.030; F -0.088 0.194 -1.914; F -1.600 1.131 0.171; F 1.335 1.308 -0.040"}}], "run_times": ["ωB97X-D3(BJ) relaxations of a neutral species, with its vibrations, and its single points in four functionals and with spin–orbit coupling, and its ions at that structure, its Hartree–Fock orbitals and its dipole in small fields, in PySCF, 3 runs (6 to 16 atoms): 899 to 3,056 s each on 8 vCPUs (AMD EPYC).", "search over the ions' shapes, conformers and spins, with the learned potential OrbMol-v2, 4 runs (6 to 16 atoms): 31 to 78 s each on 4 vCPUs (AMD EPYC).", "ωB97X-D3(BJ) relaxations of a cation, with its vibrations, and its single points in four functionals and with spin–orbit coupling, in PySCF, 3 runs (6 to 16 atoms): 441 to 2,266 s each on 8 vCPUs (AMD EPYC, Intel Xeon).", "ωB97X-D3(BJ) relaxations of an anion, with its vibrations, and its single points in four functionals and with spin–orbit coupling, in PySCF, 3 runs (6 to 16 atoms): 1,505 to 2,172 s each on 8 vCPUs (AMD EPYC).", "ωB97X-D3(BJ) relaxations of a neutral species, with its vibrations, and its single points in four functionals and with spin–orbit coupling, and its ions at that structure, its Hartree–Fock orbitals and its dipole in small fields, in PySCF, 2 runs (1 to 10 atoms): 14 to 272 s each on 4 vCPUs (AMD EPYC).", "ωB97X-D3(BJ) relaxations of a cation, with its vibrations, and its single points in four functionals and with spin–orbit coupling, in PySCF, 2 runs (1 to 10 atoms): 10 to 163 s each on 4 vCPUs (AMD EPYC).", "ωB97X-D3(BJ) relaxations of an anion, with its vibrations, and its single points in four functionals and with spin–orbit coupling, in PySCF, 2 runs (1 to 10 atoms): 13 to 250 s each on 4 vCPUs (AMD EPYC).", "search over shapes, conformers and spins, with the learned potential OrbMol-v2 (15 atoms): 43 s on 4 vCPUs (AMD EPYC)."]}